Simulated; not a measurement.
{"formula": "PdN2F3", "space_group": "C2/m", "property": "band gap", "method": {"name": "HSE06, without phonons or spin–orbit coupling", "program": "dft", "known_error": "In our one test on a magnet of a 4d or 5d metal HSE06's gap was about 2 eV wider than the measured one, and in 44 magnetic insulators of 3d metals it missed by 0.7 eV on average."}, "notes": ["Whether the gap is direct is judged in the zone of the magnetic cell, which is twice as large as the crystal's primitive cell and folds its bands.", "The remaining notes are on the crystal's structure and ground state.", "r²SCAN+rVV10 can choose the wrong magnetic order, or give one to a crystal that really has none."], "values": {"band_gap_eV": 2.13, "gap_type": "indirect", "least_direct_gap_eV": 2.65, "sizes_of_the_largest_moments_within_atomic_spheres_μB": {"Pd": 0.57}}, "structure": {"cell": {"a": 11.88, "b": 4.107, "c": 7.841, "beta": 115.25}, "sites": [["Pd", "4i", 0.114, 0, 0.1948], ["N", "4i", 0.306, 0, 0.2814], ["N", "4i", 0.4047, 0, 0.3118], ["F", "4i", 0.08, 0, 0.9237], ["F", "4i", 0.1328, 0, 0.4442], ["F", "4i", 0.3858, 0, 0.8142]], "relaxed_in": "r²SCAN+rVV10", "starting_structure": "a calculated one from the Alexandria database"}, "ground_state": {"method": "r²SCAN+rVV10", "program": "dft", "energy_above_hull_meV_per_atom": 111, "band_gap_eV": 0.57, "magnetic_order": "antiferromagnetic"}, "notes_on_the_results": {"notes": ["The remaining notes are on the crystal's structure and ground state.", "The crystal's relaxation began in space group P-1 with 12 atoms in the primitive cell, and ended within 0.03 Å of the higher symmetry of space group C2/m."]}, "run_times": {"this_property": ["HSE06 single point with band energies (24 atoms, 36 k-points, bands at 8 k-points, spin-polarised): 95 s on 16 vCPUs (AMD EPYC)."]}}